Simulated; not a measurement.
{"material": "amorphous MgAl₂O₄", "defect": "F in place of O", "method": "These results are calculated by density functional theory, in the hybrid HSE06 unless a key names another functional. The film is modelled by 6 periodic cells, with no surface, which were chosen from 8 for a low energy and a wide gap. First the learned potential PET-MAD-S 1.6 quenched them from the melt at about 60 K/ps, with springs to keep hot anions from pairing. r²SCAN then aged each by keeping whichever of over 100 local disturbances lowered it, and r²SCAN+rVV10 relaxed it to zero stress. Plain r²SCAN then relaxed its atoms once more. Each site is a random O atom of a cell. The film only relaxes about the defect, and isn't melted or annealed with it, so an impurity that was there during growth may be bonded otherwise. Our plane-wave PAW DFT code relaxed each charge at fixed volume and spin, first in r²SCAN (500 eV) from distorted starts and from the neighbouring charges' structures, and then in HSE06 (450 eV) from the best of those, at the k-point (¼, ¼, ¼), with Γ too for the band edges. Spin–orbit coupling and zero-point motion are left out. Charged cells have Kumagai and Oba's correction, and vertical levels that of Gake et al., both in our own code, with the film's dielectric constants from perturbation theory in r²SCAN, at Γ in one to three of its cells.", "known_error": "In our tests, mostly on vacancies, H and main-group guests in oxides and nitrides, a site's thermodynamic level in HSE06 moved by 0.05 eV in VASP at the same structures (root mean square), by 0.2 in a cell four times as large, and by 0.2 with 60% more starts, which moved a mean of six sites by 0.1. Most hardly moved, and a few by 1 eV or more. Those starts moved HSE06's vertical levels by 0.4 eV, and formation energies in both HSE06 and r²SCAN by 0.2, apart from two sites in Si₃N₄. Where we compared them, HSE06's gaps of such cells lay from about 1.5 eV under measured ones (SiO₂ and AlN) to about 1 over (Nb₂O₅), so whether a level near an edge is in a real film's gap isn't settled.", "check_against_measurements": "In HSE06, eleven vertical levels in amorphous oxides were 0.9 eV from measured absorption, photoemission and detrapping energies (root mean square), which misses our bar of 0.6, though an absorption also has the attraction that these leave out. The error in a change was 1.2 eV, against 2.1 for predicting none. HSE06's thermodynamic levels in two silicate glasses failed against redox potentials in melts: under 80% of pairs were in order, and changes were worse than predicting none. A melt compensates each charge and these cells don't, and the errors follow the defect's charge, by about 1 eV for each unit.", "definitions": "A level is the Fermi level at which two relaxed charges are equal in energy, whatever barrier lies between them. A vertical level keeps the atoms of its first charge, and has no attraction between electron and hole. Each method's edges are its own highest filled and lowest empty levels of the same cell with nothing added. They can be tail states, and they and the film's own traps can lie on the miscoordinated atoms that a fast quench leaves. U is the level at which a charge gains an electron less that at which it loses one. It is given only at sites where every carrier is on or beside the defect, so its mean needn't be the difference of the mean levels. A carrier counts as spread if under about half of it lies in a sphere of 15 atoms' volume. So small a cell can't hold a shallow, hydrogen-like state. A state with no unpaired electron is spin-restricted. Each method has its own state of each charge, which is the lowest that it found, except that one with a spread carrier has to be 0.7 eV lower to count, and one with a carrier trapped elsewhere 0.5 eV. Charges that weren't tried can be lower, as the film itself can trap further carriers. A bond is any contact within 0.45 Å of the covalent radii's sum that no third atom bridges at over 80°. Formation energies have the Fermi level at the method's own valence edge, and exchange atoms with F₂ molecules and O₂ molecules. They leave out what the glass itself gained, where undoing the defect shows a gain. An atom's spin or share is that in its Voronoi cell.", "charges_tried": ["+1", "0", "−1"], "site": "3 of 6", "place_angstrom": [2.54, 6.92, 0.66], "bonds_of_the_O_that_was_there_in_r2scan": "Al at 1.71, Mg at 1.97, Mg at 2.00, Mg at 2.09 Å", "the_host_cells_atoms_by_number_of_bonds_in_r2scan": {"Al": {"4": 21, "5": 7, "6": 2}, "Mg": {"4": 1, "5": 12, "6": 2}, "O": {"2": 1, "3": 33, "4": 24, "5": 2}}, "structure_before_relaxing_made_from_the_r2scan_host": {"lattice_angstrom": [[10.257, -0.256, -0.118], [-0.259, 10.876, 0.151], [-0.118, 0.155, 10.275]], "positions_angstrom": {"Al1": [0.08, 9.85, 8.34], "Al2": [6.68, 8.64, 2.42], "Al3": [3.93, 1.21, 4.32], "Al4": [9.48, 2.02, 6.4], "Al5": [6.28, 7.71, 5.24], "Al6": [9.36, 8.42, 5.81], "Al7": [4.27, 3.64, 5.58], "Al8": [3.64, 8.59, 7.14], "Al9": [1.14, 7.04, 7.9], "Al10": [1.78, 1.08, 2.44], "Al11": [5.8, 4.53, 0.41], "Al12": [5.27, 0.43, 6.73], "Al13": [1.16, 3.9, 8.46], "Al14": [3.77, 10.62, 1.13], "Al15": [3.07, 3.81, 2.87], "Al16": [6.64, 5.72, 3.09], "Al17": [9.56, 0.28, 4.12], "Al18": [2.87, 5.58, 10.23], "Al19": [6.79, 10.56, 4.98], "Al20": [8.69, 4.76, 9.25], "Al21": [5.14, 2.03, 1.68], "Al22": [5.71, 8.4, 9.66], "Al23": [9.44, 7.4, 2.66], "Al24": [7.99, 2.78, 1.18], "Al25": [7.28, 2.84, 4.12], "Al26": [9.57, 4.56, 3.01], "Al27": [2.18, 1.19, 9.65], "Al28": [8.18, 6.97, 7.84], "Al29": [7.14, -0.04, 0.46], "Al30": [7.73, 10.25, 8.13], "Mg31": [1.93, 0.37, 6.34], "Mg32": [3.72, 7.47, 2.18], "Mg33": [9.62, 1.3, 9.29], "Mg34": [0.47, 7.15, 0.47], "Mg35": [3.81, 6.49, 5.07], "Mg36": [9.17, 4.87, 5.99], "Mg37": [2.66, 8.81, 10.04], "Mg38": [5.04, 6.29, 7.92], "Mg39": [1.63, 9.12, 3.28], "Mg40": [6.68, 3.42, 6.85], "Mg41": [9.62, 10.1, 1.17], "Mg42": [0.87, 3.24, 1.13], "Mg43": [4.36, 3.18, 8.61], "Mg44": [1.13, 6.76, 5.01], "Mg45": [1.37, 3.26, 5.03], "O46": [3.25, 1.27, 1.29], "O47": [4.48, 5.37, 9.58], "O48": [2.63, 7.43, 3.85], "O49": [1.04, 8.44, 9.01], "O50": [4.62, 4.54, 7.04], "O51": [3.19, 4.61, 4.5], "O52": [8.31, 3.09, 5.68], "O53": [8.67, 1.04, 7.57], "O54": [1.17, 0.63, 8.26], "O55": [7.57, 4.23, 0.18], "O56": [0.3, 1.49, 5.36], "O57": [2.46, 2.87, 9.02], "O58": [6.73, 2.59, 2.36], "O59": [9.47, 3.14, 2.0], "O60": [7.78, 7.21, 5.97], "O61": [6.44, 10.02, 9.43], "O62": [7.67, 7.18, 2.67], "O63": [0.44, 3.57, 6.93], "O64": [4.27, 2.52, 3.14], "O65": [5.5, 8.2, 1.16], "O66": [8.5, 9.8, 5.03], "O67": [5.88, 3.38, 5.03], "O68": [8.71, 8.76, 7.62], "O69": [2.98, 9.26, 1.77], "O70": [1.73, 5.55, 8.79], "O71": [5.24, 2.89, 0.17], "O72": [3.17, 2.18, 5.63], "O73": [6.64, 7.19, 8.77], "O74": [5.64, 0.32, 1.32], "O75": [7.9, 4.92, 7.66], "O76": [9.32, 6.39, 9.23], "O77": [0.14, 8.65, 1.71], "O78": [5.43, 0.59, 4.91], "O79": [5.48, 1.95, 7.55], "O80": [5.45, 5.27, 1.91], "O81": [2.43, 11.02, 3.89], "O82": [-0.14, 8.08, 4.34], "O83": [3.36, -0.14, 9.6], "O84": [0.92, 1.26, 0.61], "O85": [2.45, 7.29, 6.71], "O86": [10.0, 3.5, 9.45], "O87": [0.29, 0.18, 2.87], "O88": [7.74, 9.83, 1.75], "O89": [5.58, 6.46, 4.23], "O90": [3.52, 10.31, 6.87], "O91": [0.55, 9.61, 6.58], "O92": [10.09, 6.56, 6.64], "O93": [2.58, 4.32, 1.26], "O94": [8.13, 1.36, 0.19], "O95": [7.96, 1.1, 4.1], "O96": [-0.27, 6.12, 2.09], "O97": [4.14, 8.21, 8.82], "O98": [6.49, 10.28, 6.78], "O99": [9.13, 10.2, 9.5], "O100": [7.89, 4.6, 3.61], "O101": [4.93, 7.65, 6.36], "O102": [0.27, 4.95, 4.59], "O103": [1.63, 2.76, 3.06], "O104": [6.18, 9.08, 4.08], "F105": [2.54, 6.92, 0.66]}}, "gap_in_hse06_ev": 5.14, "gap_in_r2scan_ev": 4.09, "levels": [{"charges": "+1/0", "above_valence_edge_in_hse06_ev": 5.02, "below_conduction_edge_in_hse06_ev": 0.12, "above_valence_edge_in_r2scan_ev": 4.14, "notes_on_hse06": ["Here the spin changes on the atoms beside the F, and hardly on the F itself."]}, {"charges": "0/−1", "above_valence_edge_in_hse06_ev": 4.23, "below_conduction_edge_in_hse06_ev": 0.91, "above_valence_edge_in_r2scan_ev": 3.51, "notes_on_hse06": ["Here the spin changes on the atoms beside the F, and hardly on the F itself."]}, {"charges": "+1/−1", "above_valence_edge_in_hse06_ev": 4.63, "below_conduction_edge_in_hse06_ev": 0.51, "above_valence_edge_in_r2scan_ev": 3.82}], "vertical_levels": [{"from_charge": "0", "to_charge": "+1", "above_valence_edge_in_hse06_ev": 1.87, "below_conduction_edge_in_hse06_ev": 3.27}], "u_by_charge_in_hse06_ev": {"0": -0.79}, "states_in_hse06": [{"charge": "+1", "unpaired_electrons": 0, "lowest_of_the_charges_tried_at_fermi_levels": "below 4.63 eV", "formation_energy_in_hse06_ev": -3.36, "formation_energy_in_r2scan_ev": -2.46, "correction_included_in_hse06_ev": 0.23, "bonds_of_the_added_F": "Al at 1.75, Mg at 2.05, Mg at 2.15 Å", "unpaired_electrons_tried_in_either_method": [0], "starts": {"HSE06": 1, "r²SCAN": 8}, "largest_force_ev_per_angstrom": 0.01, "relaxed_positions_of_atoms_that_moved_over_0.15_angstrom": {"Al18": [2.89, 5.43, 10.19], "Mg32": [3.99, 7.44, 2.34], "Mg34": [0.14, 7.27, 0.4], "O69": [3.07, 9.13, 1.72], "O89": [5.54, 6.57, 4.11], "F105": [2.79, 6.84, 0.65]}}, {"charge": "0", "unpaired_electrons": 1, "carriers": "on or beside the defect", "formation_energy_in_hse06_ev": 1.66, "formation_energy_in_r2scan_ev": 1.68, "bonds_of_the_added_F": "Al at 1.81, Mg at 2.00, Mg at 2.11, Mg at 2.43 Å", "shortest_new_or_shortened_unbridged_contacts_between_the_films_cations": ["Al18–Mg42 at 3.00 Å"], "atoms_with_most_spin": [{"atom": "Al18", "spin": 0.33, "from_the_added_atom_angstrom": 1.8, "bonds": "O at 1.79, O at 1.79, F at 1.81, O at 1.93, Mg at 3.00 Å"}, {"atom": "Mg42", "spin": 0.26, "from_the_added_atom_angstrom": 4.0, "bonds": "O at 1.91, O at 2.03, O at 2.12, O at 2.13, Al at 3.00 Å"}], "unpaired_electrons_tried_in_either_method": [1], "starts": {"HSE06": 1, "r²SCAN": 13}, "largest_force_ev_per_angstrom": 0.023, "relaxed_positions_of_atoms_that_moved_over_0.15_angstrom": {"Al7": [4.3, 3.49, 5.73], "Al15": [3.16, 3.88, 3.04], "Al16": [6.81, 5.82, 3.12], "Al18": [2.74, 5.35, 10.37], "Al23": [9.54, 7.5, 2.72], "Mg32": [3.96, 7.08, 2.28], "Mg34": [0.24, 7.23, 0.4], "Mg39": [1.85, 9.02, 3.22], "O51": [3.18, 4.5, 4.72], "O55": [7.52, 4.13, 0.0], "O62": [7.79, 7.31, 2.83], "O69": [3.15, 9.02, 1.7], "O80": [5.89, 5.51, 1.76], "O81": [2.46, 10.97, 3.73], "O82": [-0.01, 8.15, 4.37], "O86": [9.92, 3.44, 9.34], "O87": [0.25, 0.35, 2.83], "O93": [3.29, 5.08, 1.83], "O103": [1.68, 2.89, 2.91], "F105": [2.32, 6.87, 0.51]}}, {"charge": "−1", "unpaired_electrons": 0, "carriers": "on or beside the defect", "lowest_of_the_charges_tried_at_fermi_levels": "above 4.63 eV", "formation_energy_in_hse06_ev": 5.89, "formation_energy_in_r2scan_ev": 5.19, "correction_included_in_hse06_ev": 0.2, "bonds_of_the_added_F": "Al at 1.85, Mg at 2.00, Mg at 2.10, Mg at 2.39 Å", "shortest_new_or_shortened_unbridged_contacts_between_the_films_cations": ["Al18–Mg42 at 2.75 Å"], "unpaired_electrons_tried_in_either_method": [0, 2], "starts": {"HSE06": 1, "r²SCAN": 31}, "largest_force_ev_per_angstrom": 0.03, "relaxed_positions_of_atoms_that_moved_over_0.15_angstrom": {"Al7": [4.31, 3.47, 5.76], "Al15": [3.18, 3.9, 3.06], "Al16": [6.85, 5.81, 3.12], "Al18": [2.71, 5.22, 10.55], "Al20": [8.67, 4.7, 9.11], "Al23": [9.54, 7.51, 2.71], "Mg32": [3.92, 7.15, 2.29], "Mg34": [0.27, 7.16, 0.39], "Mg38": [4.88, 6.27, 8.03], "Mg39": [1.82, 9.04, 3.23], "Mg42": [0.82, 3.33, 1.0], "O47": [4.33, 5.34, 9.67], "O51": [3.19, 4.5, 4.77], "O55": [7.51, 4.04, -0.09], "O57": [2.49, 2.74, 8.82], "O62": [7.8, 7.33, 2.88], "O69": [3.13, 9.03, 1.7], "O70": [1.71, 5.58, 8.6], "O80": [6.12, 5.52, 1.66], "O81": [2.45, 10.98, 3.72], "O82": [0.0, 8.18, 4.34], "O86": [9.9, 3.39, 9.28], "O87": [0.24, 0.35, 2.83], "O93": [3.5, 5.18, 1.98], "O103": [1.7, 2.89, 2.97], "F105": [2.34, 6.84, 0.53]}}]}